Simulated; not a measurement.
{"formula": "FeCo2Pd6", "space_group": "C2/m", "property": "magnetic ground state among collinear orders", "method": {"name": "r²SCAN", "program": "dft", "known_error": "On metals of V to Ni other than oxides and halides in our tests, it told rightly whether a magnet has a net moment or is an antiferromagnet in 82 of 96, made strong magnets' net moments 14% too large on average, and gave moments to 13 of 22 that have no magnetic order. Its competing phases and elements may have used any of our builds. Put on one zero, their energies agreed within 0.13 meV per atom in nine of ten, but about one magnetic run in fifty ended in another state."}, "notes": ["The moments are spins alone, and a site's is that within a sphere whose radius is about 0.4 of its atom's shortest bond.", "A label such as Pd1 counts that element's sites, in the structure's order.", "Moments that are too large can reverse the polarisation's sign, as they do in iron.", "r²SCAN puts the magnetic metals Cr, Fe and Co too low in energy beside many of their compounds, so one that has been made can seem unstable, most of all where that element is among its competing phases.", "In our tests r²SCAN made most magnetic metals' net moments too large, a few by over half. A weak moment can be several times too large, and even a large one may not be real."], "caution": "Some of these results are doubtful; see the notes after them.", "values": {"magnetic_order": "ferromagnetic", "kind_of_order_is_decided_in_this_method": true, "net_moment_μB_per_formula_unit": 9.18, "magnetisation_T": 0.85, "site_moments_μB": {"Fe": 3.34, "Co": 2.22, "Pd1": 0.31, "Pd2": 0.24, "Pd3": 0.34}, "spin_polarisation_at_fermi_level_percent": -58, "list_of_orders": [{"order": "parallel spins", "energy_meV_per_magnetic_atom": 0}, {"order": "spins opposed in none of the Co–Fe pairs at 2.47 Å, none of the Co–Co pairs at 2.52 Å and half at 5.85 Å", "energy_meV_per_magnetic_atom": 9.6}, {"order": "spins opposed in none of the Co–Fe pairs at 2.47 Å, none of the Co–Co pairs at 2.52 Å and all at 5.85 Å", "energy_meV_per_magnetic_atom": 18.6}, {"order": "spins opposed in all of the Co–Fe pairs at 2.47 Å, none of the Co–Co pairs at 2.52 Å and all at 5.85 Å", "energy_meV_per_magnetic_atom": 196}, {"order": "Co opposed to Fe (spins opposed in all of the Co–Fe pairs at 2.47 Å, none of the Co–Co pairs at 2.52 Å and none at 5.85 Å)", "energy_meV_per_magnetic_atom": 214}]}, "structure": {"cell": {"a": 8.718, "b": 3.936, "c": 7.961, "beta": 113.2}, "sites": [["Fe", "2a", 0, 0, 0], ["Co", "4i", 0.3073, 0, 0.1047], ["Pd", "4i", 0.018, 0, 0.6866], ["Pd", "4i", 0.3285, 0, 0.4398], ["Pd", "4i", 0.3557, 0, 0.803]], "relaxed_in": "r²SCAN", "starting_structure": "a calculated one from the Alexandria database"}, "ground_state": {"method": "r²SCAN", "program": "dft", "energy_above_hull_meV_per_atom": 40}, "notes_on_the_results": {"notes": ["By their coarse meshes of k-points, the list's energies can be several meV off.", "The polarisation is averaged over about 0.1 eV, and is negative since it favours the minority spin.", "This is the lowest state found from 15 collinear starts. The list's distances and energies, per Fe or Co atom, are from rougher runs with fewer k-points, on the structure relaxed from parallel spins. With the two compared states relaxed and with the full k-points, the best other state of short period (spins opposed in none of the Co–Fe pairs at 2.47 Å, none of Co–Co at 2.52 Å and all at 5.85 Å) lies 16.4 meV per Fe or Co atom higher. An order that turns over less often, as with two layers up and two down, or unevenly, as with one spin in four, lies closer to parallel spins, at +8.1 meV per Fe or Co atom with the full k-points, but isn't counted as the best other state. The list leaves out further states, from +131 up."]}}